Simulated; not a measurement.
{"material": "amorphous Hf₇₄Si₁₈Al₈ oxide", "family": "amorphous high-κ oxides", "design": {"base": "Hf", "second": "Al", "second_percent": 8, "third": "Si", "third_percent": 18, "fourth": null, "fourth_percent": 0, "nitrogen": 0}, "nominal_atomic_percent": {"Al": 2.7, "Hf": 25.0, "O": 66.22, "Si": 6.08}, "method": "One cell of this glass, which learned potentials quenched from the melt and DFT then relaxed. One cell's values scatter about the glass's. Springs kept the hot anions from pairing. So fast a quench leaves more disorder than a real glass has, and the composition may really crystallise or unmix. VASP then calculated the cells in r²SCAN+rVV10 at one k-point, without spin. A cell counts as relaxed if no force is over 0.15 eV/Å. A learned potential proposes how the ions follow a strain or a field, and directions in which it slides are pinned. That can leave one cell's modulus a fifth too high. The moduli are Voigt's averages, an upper bound. Neighbours are counted within 1.32 times the cation's usual distance to its three nearest anions, and their means are over the cations. The mean bond length averages each kind of bond's median. The formation energy is from the elements' crystals and molecules, whose runs had their own cutoff and k-meshes, with no correction. The electrons' responses are plain r²SCAN's. The spectrum is of independent electrons on a finer mesh, with the empty bands raised by HSE06's shift. Tauc's line is fitted where α is 30,000 to 200,000 per cm, and no gap is given where it ends well below the cells' lowest transitions. The index is at 633 nm, from ε∞ in a finite field, with that spectrum's dispersion.", "check_against_measurements": {"summary": "Against measurements on dense films and bulk glasses of oxides and oxynitrides, this method's mean error, and its root-mean-square error in a change, were: density 1% low and 5% (45 cases); Young's modulus 18% low and 21% (29 cases); index 1% high and 3% (34 cases); dielectric constant κ 3% low and 37% (76 cases); Tauc gap 13% low and 23% (31 cases, and 1 with no value). Over amorphous materials of all sorts, they were 1% high and 2% for 50 bond lengths, and 1% high and 13% for 53 coordination numbers. No formation energy or thermal conductivity was compared.", "properties": {"density": {"bar": "met", "least_change_taken_as_resolved": "12%"}, "Young's modulus": {"bar": "missed, with an error in a change of 21% (23% among films), against a bar of 11% and 64% for predicting no change", "least_change_taken_as_resolved": "26%"}, "refractive index": {"bar": "missed, with an error in a change of 4.1% among films, against a bar of 3.5% and 19% for predicting no change", "least_change_taken_as_resolved": "7%"}, "dielectric constant κ": {"bar": "missed, with an error in a change of 37% (45% among films), against a bar of 15% and 90% for predicting no change", "least_change_taken_as_resolved": "57%"}, "Tauc gap": {"bar": "missed, with an error in a change of 23%, against a bar of 9% and 39% for predicting no change", "least_change_taken_as_resolved": "26%"}, "mean bond length": {"bar": "missed, with an error in a change of 2.7% among films, against a bar of 2% and 22% for predicting no change", "least_change_taken_as_resolved": "4%"}, "mean coordination number": {"bar": "missed, with an error in a change of 13% (15% among films), against a bar of 10% and 69% for predicting no change", "least_change_taken_as_resolved": "17%"}}}, "atoms_in_the_cell": {"Al": 4, "Hf": 24, "O": 66, "Si": 6}, "density_g_per_cm3": 7.598, "youngs_modulus_gpa": 166.155, "mean_coordination": 6.0, "mean_bond_length_angstrom": 2.036, "formation_energy_ev_per_atom": -3.514, "bulk_modulus_gpa": 140.44, "shear_modulus_gpa": 63.768, "failures": [], "structure_from_the_learned_potential": {"cubic_cell_side_angstrom": 10.73, "positions_angstrom": {"Al": [[3.836, 0.279, 7.117], [10.348, 3.879, 5.388], [5.019, 7.204, 0.682], [1.819, 4.912, 3.909]], "Hf": [[8.426, 9.841, 3.864], [6.299, 1.517, 1.837], [9.46, 2.691, 8.198], [3.331, 8.42, 9.359], [3.619, 1.695, 10.346], [1.03, 0.427, 2.112], [9.011, 10.101, 7.34], [9.359, 2.928, 0.781], [2.284, 7.251, 1.735], [3.838, 4.939, 9.389], [3.798, 9.546, 3.826], [5.076, 7.63, 6.755], [5.949, 10.268, 9.248], [5.883, 6.864, 3.554], [9.012, 10.715, 10.509], [8.258, 6.892, 5.427], [0.191, 8.259, 10.266], [4.161, 1.777, 4.29], [0.586, 6.089, 7.364], [5.713, 2.926, 7.302], [2.337, 3.569, 6.985], [9.912, 6.086, 2.787], [0.748, 8.459, 4.422], [0.899, 0.68, 5.573]], "O": [[10.15, 1.137, 7.084], [8.167, 1.269, 1.042], [7.056, 8.511, 4.296], [2.187, 9.599, 5.24], [9.754, 5.647, 5.923], [7.859, 0.395, 8.734], [8.901, 7.353, 0.234], [3.309, 6.628, 10.723], [4.283, 7.864, 2.277], [0.029, 4.488, 3.692], [2.005, 0.117, 7.237], [8.343, 9.363, 1.953], [1.359, 8.265, 8.452], [1.388, 7.53, 6.172], [3.763, 3.575, 0.7], [7.172, 3.475, 0.781], [2.4, 0.911, 0.831], [1.956, 9.08, 2.811], [6.604, 7.403, 1.559], [3.593, 2.099, 6.279], [5.504, 0.993, 0.088], [2.047, 5.258, 8.391], [7.99, 6.035, 3.504], [4.27, 4.368, 7.292], [7.388, 9.371, 10.473], [4.428, 7.847, 4.786], [4.342, 6.757, 8.387], [6.221, 2.344, 5.328], [8.561, 8.268, 6.747], [9.93, 1.689, 9.945], [9.572, 7.947, 4.025], [5.333, 1.077, 7.88], [1.203, 6.69, 3.599], [8.911, 2.843, 5.13], [0.101, 9.532, 6.363], [7.619, 1.101, 3.467], [0.342, 7.052, 1.269], [4.992, 0.252, 2.909], [5.084, 2.815, 2.688], [4.451, 10.689, 5.404], [5.05, 5.284, 2.777], [0.06, 3.916, 7.298], [10.282, 6.452, 9.207], [2.05, 8.702, 0.168], [2.393, 0.853, 3.748], [6.328, 6.343, 5.693], [5.438, 5.585, 0.048], [6.04, 9.046, 7.667], [1.78, 5.053, 5.715], [10.706, 2.084, 1.936], [5.617, 3.664, 9.326], [9.844, 9.475, 9.085], [2.875, 2.89, 8.944], [3.124, 3.581, 3.757], [3.431, 8.892, 7.245], [5.059, 8.626, 10.353], [1.015, 2.632, 5.469], [9.708, 4.06, 9.782], [10.536, 10.473, 3.932], [7.657, 3.152, 7.632], [3.772, 10.529, 9.166], [8.075, 0.281, 5.662], [7.691, 5.447, 9.735], [10.619, 9.991, 0.799], [2.603, 5.262, 2.249], [9.422, 5.048, 1.123]], "Si": [[7.759, 8.288, 0.893], [7.731, 1.774, 4.985], [9.234, 5.647, 10.242], [3.937, 4.135, 2.316], [6.565, 4.487, 10.397], [1.737, 9.073, 6.931]]}}, "structure_relaxed_by_dft": {"cubic_cell_side_angstrom": 10.707, "positions_angstrom": {"Al": [[3.83, 0.277, 7.111], [10.332, 3.863, 5.372], [5.004, 7.187, 0.687], [1.81, 4.888, 3.892]], "Hf": [[8.407, 9.816, 3.868], [6.297, 1.52, 1.827], [9.432, 2.679, 8.182], [3.327, 8.403, 9.338], [3.617, 1.689, 10.303], [1.048, 0.403, 2.113], [8.988, 10.086, 7.34], [9.366, 2.924, 0.782], [2.28, 7.229, 1.738], [3.819, 4.944, 9.363], [3.785, 9.539, 3.815], [5.063, 7.619, 6.734], [5.942, 10.253, 9.24], [5.864, 6.843, 3.546], [9.003, 10.698, 10.506], [8.235, 6.863, 5.411], [0.196, 8.244, 10.247], [4.173, 1.773, 4.291], [0.576, 6.077, 7.345], [5.69, 2.934, 7.287], [2.332, 3.563, 6.966], [9.89, 6.071, 2.78], [0.74, 8.432, 4.417], [0.893, 0.678, 5.558]], "O": [[10.128, 1.131, 7.059], [8.165, 1.285, 1.046], [7.037, 8.482, 4.28], [2.181, 9.58, 5.23], [9.747, 5.631, 5.89], [7.851, 0.418, 8.725], [8.882, 7.339, 0.24], [3.296, 6.607, 10.697], [4.264, 7.852, 2.275], [0.023, 4.461, 3.669], [1.993, 0.119, 7.229], [8.315, 9.375, 1.94], [1.352, 8.254, 8.437], [1.383, 7.512, 6.159], [3.76, 3.537, 0.705], [7.158, 3.473, 0.778], [2.42, 0.88, 0.824], [1.937, 9.059, 2.807], [6.586, 7.39, 1.562], [3.594, 2.09, 6.273], [5.494, 0.993, 0.084], [2.04, 5.259, 8.367], [7.968, 6.012, 3.495], [4.254, 4.381, 7.25], [7.379, 9.347, 10.432], [4.411, 7.835, 4.777], [4.345, 6.747, 8.378], [6.198, 2.332, 5.319], [8.548, 8.257, 6.708], [9.926, 1.684, 9.924], [9.542, 7.925, 3.999], [5.315, 1.089, 7.887], [1.198, 6.663, 3.591], [8.89, 2.837, 5.118], [0.095, 9.508, 6.351], [7.602, 1.098, 3.455], [0.337, 7.028, 1.266], [4.993, 0.251, 2.906], [5.092, 2.813, 2.696], [4.453, 10.662, 5.403], [5.033, 5.273, 2.762], [0.054, 3.907, 7.284], [10.262, 6.44, 9.19], [2.054, 8.673, 0.178], [2.408, 0.829, 3.739], [6.31, 6.327, 5.686], [5.415, 5.573, 0.055], [6.028, 9.037, 7.653], [1.759, 5.047, 5.697], [0.003, 2.063, 1.931], [5.591, 3.661, 9.303], [9.822, 9.457, 9.071], [2.862, 2.896, 8.912], [3.119, 3.562, 3.755], [3.421, 8.869, 7.229], [5.044, 8.614, 10.344], [1.021, 2.629, 5.447], [9.676, 4.053, 9.748], [10.513, 10.448, 3.931], [7.633, 3.161, 7.614], [3.759, 10.499, 9.132], [8.048, 0.277, 5.654], [7.662, 5.454, 9.698], [10.604, 9.959, 0.807], [2.59, 5.232, 2.236], [9.398, 5.037, 1.116]], "Si": [[7.737, 8.278, 0.892], [7.708, 1.768, 4.971], [9.206, 5.638, 10.217], [3.931, 4.112, 2.31], [6.546, 4.483, 10.374], [1.729, 9.058, 6.917]]}}, "run_times": ["melt and quench on the learned potential PET-MAD-S 1.6 (with VASP's single points, to correct its pressure), 6 runs (98 to 103 atoms): 6,928 to 7,610 s each on 4 vCPUs (AMD EPYC).", "r²SCAN+rVV10 relaxation in VASP, 6 runs (98 to 103 atoms): 454 to 2,482 s each on 16 vCPUs (AMD EPYC, Intel Xeon).", "r²SCAN response to a field in VASP, 4 runs (98 to 103 atoms): 1,617 to 3,099 s each on 16 vCPUs (AMD EPYC).", "r²SCAN+rVV10 force constants in VASP, 4 runs (98 to 103 atoms): 480 to 973 s each on 16 vCPUs (AMD EPYC, Intel Xeon).", "r²SCAN+rVV10 elastic constants in VASP, 6 runs (98 to 103 atoms): 781 to 1,352 s each on 16 vCPUs (AMD EPYC, Intel Xeon).", "HSE06 levels in VASP, 4 runs (98 to 103 atoms): 159 to 399 s each on 16 vCPUs (AMD EPYC, Intel Xeon).", "r²SCAN optical spectrum in VASP, 4 runs (98 to 103 atoms): 431 to 755 s each on 16 vCPUs (AMD EPYC, Intel Xeon)."]}